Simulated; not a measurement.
{"formula": "PdAsS", "space_group": "Pmn2_1", "property": "Bader charges", "method": {"name": "r²SCAN, with Bader's analysis of the density", "program": "our DFT code", "known_error": "In our tests on over 100 crystals, our DFT code's and VASP's mean charges of an element differed by 0.01 e in the median, and by about 0.3 e at most, in perchlorates, where our DFT code's match a calculation with all the electrons."}, "notes": ["A Bader charge is not an oxidation state: in a salt it's usually smaller, and in an alloy it also counts how the atoms share the space.", "Our own script averages the atoms' charges, and gives any maximum of the density on a bond between two like atoms of a non-metal or metalloid to those atoms.", "Electrons between the atoms, as in an electride, count as an atom's unless the density has a maximum there."], "caution": "The crystal's structure or ground state is in some doubt; see the notes after the results.", "structure": {"cell": {"a": 3.814, "b": 4.897, "c": 5.932}, "sites": [["Pd", "2a", 0, 0.2461, 0], ["As", "2a", 0, 0.0543, 0.3863], ["S", "2a", 0, 0.4286, 0.612]], "relaxed_in": "r²SCAN", "starting_structure": "a calculated one from the Alexandria database"}, "values": {"mean_charges_e": {"Pd": 0.15, "As": 0.42, "S": -0.56}, "mean_basin_volumes_Å3": {"Pd": 16.7, "As": 18.3, "S": 20.4}}, "ground_state": {"method": "r²SCAN", "program": "our DFT code", "energy_above_hull_meV_per_atom": 26, "magnetic_order": "none"}, "notes_on_the_results": {"notes": ["The remaining notes are on the crystal's structure and ground state.", "The crystal lies 26 meV per atom above another structure of this formula, a measured one (COD 9012262) in space group P2_13."]}, "run_times": {"this_property": ["Our DFT code, r²SCAN single point with Bader charges (6 atoms, 756 k-points): 41 s on 4 vCPUs (Intel Xeon)."]}}